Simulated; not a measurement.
{"formula": "PbSn3S4", "space_group": "Pm", "property": "effective masses", "method": {"name": "r²SCAN+rVV10 without spin–orbit coupling or phonons, as the bare bands' conductivity masses, averaged over each edge's carriers at 300 K", "program": "The DFT code and BoltzTraP2 26.3.1", "known_error": "In our tests against HSE06 with spin–orbit coupling, r²SCAN's mean masses were 8% off for the electrons of 12 semiconductors and 13% off for the holes of nine, which were mostly too light."}, "notes": ["A carrier's mass is the harmonic mean over directions.", "The distance to the next band is the least at one k-point, among the states within 0.1 eV of the edge.", "Spin–orbit coupling on its heavy atoms can change the masses markedly.", "Coordinates of k are in the reciprocal axes of the conventional cell.", "The remaining notes are on the crystal's structure and ground state.", "The ground state's two gaps alone don't show whether spin–orbit coupling has inverted the bands.", "Without spin–orbit coupling, the gap in r²SCAN+rVV10 of a compound of Pb, Bi or Po can be far wider than the real one, as it is in PbTe and Bi₂Te₃.", "With spin–orbit coupling a gap in r²SCAN+rVV10 is usually too narrow, unless the bands are inverted, so it needn't be nearer the real one than the gap without."], "structure": {"cell": {"a": 6.223, "b": 4.066, "c": 8.326, "beta": 111.25}, "sites": [["Pb", "1a", 0, 0, 0], ["Sn", "1a", 0.4807, 0, 0.5035], ["Sn", "1b", 0.4383, 0.5, 0.9548], ["Sn", "1b", 0.922, 0.5, 0.4535], ["S", "1a", 0.1705, 0, 0.6488], ["S", "1a", 0.6711, 0, 0.1512], ["S", "1b", 0.2183, 0.5, 0.3004], ["S", "1b", 0.7113, 0.5, 0.7886]], "relaxed_in": "r²SCAN+rVV10", "starting_structure": "a calculated one from the Alexandria database"}, "values": {"electron_mass_mₑ": 0.22, "electron_masses_by_direction_mₑ": {"at 18° from [10−1]": 0.088, "along b": 0.74, "along [101]": 1.1}, "electron_density_of_states_mass_mₑ": 0.42, "effective_density_of_conduction_states_at_300_K_per_cm3": 6.8e+18, "conduction_bottom_at": "zone-boundary point k = (0.5, 0, −0.5)", "distance_to_the_next_conduction_band_eV": 0.62, "hole_mass_mₑ": 0.23, "hole_masses_by_direction_mₑ": {"along b": 0.13, "at 10° from the normal to the ab plane": 0.25, "at 10° from a": 0.8}, "hole_density_of_states_mass_mₑ": 0.44, "effective_density_of_valence_states_at_300_K_per_cm3": 7.2e+18, "valence_top_at": "near k = (0.21, 0, −0.05)", "distance_to_the_next_valence_band_eV": 0.66}, "ground_state": {"method": "r²SCAN+rVV10", "program": "dft", "energy_above_hull_meV_per_atom": 17, "magnetic_order": "none"}, "run_times": {"this_property": ["r²SCAN+rVV10 single point with band energies, 5 runs (8 atoms, 120 k-points): from 7 s (bands at 80 k-points) to 25 s (bands at 320 k-points) on 16 vCPUs, summing to 80 s.", "r²SCAN+rVV10 single point with band energies (8 atoms, 120 k-points, bands at 1 k-point): 11 s on 4 vCPUs (Intel Xeon).", "BoltzTraP2, band interpolation and Boltzmann transport (8 atoms, 2 bands, 578 irreducible k-points): 7 s on 4 vCPUs (AMD EPYC).", "Together these used 23 vCPU-minutes."]}}